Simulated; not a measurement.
{"formula": "La2BiInO7", "space_group": "Imma", "property": "band gap under pressure", "method": {"name": "r²SCAN, from cells of slightly less and more volume with the shape and atoms relaxed, at 0 K", "program": "dft", "known_error": "In our tests of r²SCAN on nine mostly stiff crystals without moments, the gap's dE/d ln V was on average 1.0 eV from the measured one and its dE/dP 7 meV per GPa, though a soft crystal's error per GPa can be many times that."}, "notes": ["The slopes leave out spin–orbit coupling, which can change them.", "The remaining notes are on the crystal's structure and ground state.", "The gap of an oxide of Zn, Cd, In or tetravalent Sn in r²SCAN is often half the real one."], "structure": {"cell": {"a": 7.649, "b": 7.818, "c": 10.889}, "sites": [["La", "4a", 0, 0, 0], ["La", "4c", 0.25, 0.25, 0.25], ["Bi", "4b", 0, 0, 0.5], ["In", "4d", 0.25, 0.25, 0.75], ["O", "4e", 0, 0.25, 0.1264], ["O", "4e", 0, 0.25, 0.4209], ["O", "4e", 0, 0.25, 0.8427], ["O", "16j", 0.2043, 0.033, 0.6255]], "relaxed_in": "r²SCAN", "starting_structure": "a guess, made by putting other elements into another crystal's structure, and relaxing or resizing it with learned potentials"}, "values": {"gap_slope_with_pressure_meV_per_GPa": 29.8, "gap_slope_with_log_volume_eV": -4.51, "least_direct_gap_slope_with_log_volume_eV": -4.51, "hydrostatic_bulk_modulus_GPa": 151}, "ground_state": {"method": "r²SCAN", "program": "dft", "energy_above_hull_meV_per_atom": 0, "band_gap_eV": 1.37, "band_gap_with_spin_orbit_eV": 1.39, "magnetic_order": "none"}, "notes_on_the_results": {"notes": ["With 2% less and more volume (steps of 0.02 in ln V), and the shape and atoms relaxed, the pressure changes by +3.16 and −2.89 GPa, which is a bulk modulus of 151 GPa. Each 1% of volume changes a by 0.33%, b by 0.32% and c by 0.34%.", "The r²SCAN gap changes by +92 meV when squeezed and by −89 meV when stretched, so dE/d ln V is −4.51 eV and dE/dP is 29.8 meV per GPa.", "The gap stays direct, so the least direct gap has nearly the same slope."]}, "run_times": {"this_property": ["r²SCAN relaxation in a fixed cell, 6 runs (22 atoms, 5×5×5 k-mesh): from 10 s (2 steps) to 20 s (4 steps) on 16 vCPUs (AMD EPYC), summing to 93 s.", "r²SCAN single point with band energies, 3 runs (22 atoms, 3×3×3 k-mesh, bands at 18 k-points): 19 to 20 s each on 4 vCPUs (AMD EPYC), summing to 58 s.", "Together these used 29 vCPU-minutes."]}}